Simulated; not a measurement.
{"molecule": "Htriaz", "what": "The cross section and rate for the ionisation of 1,3-diisopropyltriazene by electrons, with its polarisability, in the gas", "formula": "C6H15N3", "smiles": "CC(C)N=NNC(C)C", "about": "Each species is calculated as one molecule in vacuum, in its lowest form found. Molecules are chosen to fill series, and some have never been made.", "method": {"structure": "The lowest form found of the neutral, a singlet, from starts that the learned potential OrbMol-v2 proposed. It was relaxed in ωB97X-D3(BJ), in PySCF.", "cross_section": "The binary-encounter-Bethe (BEB) model of Kim and Rudd (Phys. Rev. A 50, 3954), a formula with no fitted constant, on the binding and kinetic energies of Hartree–Fock orbitals from PySCF 2.15.1. Those are in def2-TZVP. The level with the largest share (74%) of the orbital that ωB97X-D3(BJ)'s ion lacks is moved to ωB97M-V's vertical ionisation energy, as is any that lies above that, and the others keep Hartree–Fock's energies, which are often too deep. The rates depend strongly on those levels, so they're rougher than the peak. It's the total over all the ions that a collision gives, but leaves out excitation followed by autoionisation. Orbitals of like energies are listed together.", "on_G₀W₀'s_levels": "The same sum, on ωB97X-D3(BJ)'s orbitals in that basis, with their binding energies from PySCF's G₀W₀ (density-fitted, by analytic continuation), and with no level moved. Each estimates a band of the photoelectron spectrum, without spin–orbit coupling, though beyond about 20 eV a real band often breaks up into satellites. Levels that DFT puts deeper than 40 eV only keep DFT's energies, and are marked so. A level's make-up is Löwdin's, in the free atoms' orbitals.", "dipole_and_polarisability": "ωB97M-V without its VV10 term, in PySCF, with all electrons in x2c-TZVPPall and diffuse functions. The polarisability is the electronic part alone, from the dipole in small static fields."}, "checks_against_measurements": ["On 13 measured peak cross sections of main-group molecules (etchants, CO2 and halides of Si, Ga, Ge and Sn), BEB on Hartree–Fock's levels is off by a mean of 1.54 Å² (20.6%), and it misses the limits that were set beforehand (20% in values, 50% in their differences, and 85% of those with the right sign). Its mean signed error is -9.8%, and its largest is 3.71 Å². Its differences between related molecules are 38% off, and 10 of the 11 that are clearly not zero have the right sign. On those 13, BEB on G₀W₀'s levels is off by 22.7%, and misses the limits too. On 7 more (alcohols, oxides of nitrogen and C2H2), which are too few to judge, the two are off by 12.5% and 20.6%, or 16.1% and 19.5% with a rough value for SiMe4.", "The rates, and the cross sections away from the peak, aren't checked.", "On 240 measured photoelectron bands up to 20 eV, of 50 small closed-shell molecules with no metal (matched in order), G₀W₀ is off by a mean of 0.24 eV (1.6%) and at most 1.0 eV, which passes the limit of 3% that was set beforehand. On 58 measured first bands of closed shells, many with heavy atoms, G₀W₀ is off by a mean of 0.15 eV (1.3%) and at most 0.5 eV, which passes the limit of 3% that was set beforehand. Radicals' aren't checked.", "On 16 measured polarisabilities (of hydrides, halides, three metallocenes and OsO4), ωB97M-V is off by a mean of 0.31 Å³ (3.6%), which passes the limit of 6% that was set beforehand, as do its trends. Its mean signed error is -2.2%, and its largest is 0.93 Å³. Its differences between related molecules are 11% off, and 23 of the 23 that are clearly not zero have the right sign."], "vertical_ionisation_energy_eV": {"ωB97M-V": 8.57, "PBE0-D3(BJ)": 8.37, "r²SCAN-D4": 8.2, "B2GP-PLYP-D3(BJ)": 8.72, "CCSD(T)": 8.69}, "Hartree–Fock_orbitals_[binding_eV,kinetic_eV,electrons]": [[9.5, 47.8, 2, "moved to the ionisation energy"], [10.4, 51.1, 2], [12.7, 35.2, 4], [13.3, 32.4, 4], [13.9, 37.2, 2], [14.2, 31.9, 2], [14.6, 27.5, 4], [14.6, 34.0, 2], [15.3, 29.9, 2], [15.9, 33.2, 2], [16.3, 30.5, 4], [17.0, 32.1, 2], [18.1, 36.0, 2], [19.0, 40.2, 2], [20.3, 39.2, 2], [22.3, 36.6, 2], [23.8, 46.6, 2], [25.3, 35.0, 4], [28.0, 40.6, 2], [29.3, 39.1, 2], [32.8, 51.2, 2], [38.0, 56.2, 2], [305.5, 435.9, 12], [424.6, 602.0, 6]], "BEB_cross_section_Å²": {"10 eV": 0.212, "12 eV": 0.655, "15 eV": 2.02, "20 eV": 6.34, "30 eV": 13.3, "50 eV": 19.5, "70 eV": 21.1, "100 eV": 20.8, "200 eV": 16.8, "500 eV": 9.94, "1000 eV": 6.05}, "its_peak": {"eV": 79, "Å²": 21.2}, "BEB_rate_coefficient_for_Maxwellian_electrons_m³_per_s": {"kT = 2 eV": {"value": 4.1e-16, "with_the_methods'_highest_and_lowest_ionisation_energies": [3.9e-16, 4.8e-16]}, "kT = 3 eV": {"value": 3.3e-15, "with_the_methods'_highest_and_lowest_ionisation_energies": [3.2e-15, 3.6e-15]}, "kT = 5 eV": {"value": 2.3e-14, "with_the_methods'_highest_and_lowest_ionisation_energies": [2.3e-14, 2.4e-14]}, "kT = 10 eV": {"value": 1.3e-13, "with_the_methods'_highest_and_lowest_ionisation_energies": [1.3e-13, 1.3e-13]}}, "on_G₀W₀'s_levels": {"G₀W₀_levels_[binding_eV,kinetic_eV,electrons,make-up]": [[8.9, 51.0, 4, "75% N 2p"], [11.7, 37.2, 2, "49% C 2p, 34% H 1s"], [12.0, 35.5, 2, "64% C 2p, 24% H 1s"], [12.5, 33.0, 4, "61% C 2p, 33% H 1s"], [12.9, 39.1, 2, "45% C 2p, 27% N 2p"], [13.5, 32.4, 6, "49% C 2p, 32% H 1s"], [14.0, 28.2, 2, "58% C 2p, 36% H 1s"], [14.2, 32.1, 2, "59% C 2p, 24% H 1s"], [14.6, 34.8, 2, "49% C 2p, 22% H 1s"], [15.2, 30.4, 4, "54% C 2p, 23% H 1s"], [15.5, 33.5, 2, "41% C 2p, 39% N 2p"], [16.5, 35.9, 2, "41% C 2p, 29% N 2p"], [17.1, 37.6, 2, "38% C 2p, 37% N 2p"], [18.4, 40.0, 2, "28% C 2p, 25% H 1s"], [20.1, 37.2, 2, "30% N 2p, 25% H 1s"], [21.1, 46.9, 2, "24% N 2p, 21% C 2s"], [22.4, 35.9, 4, "48% C 2s, 32% H 1s"], [24.4, 41.7, 2, "46% C 2s, 21% H 1s"], [25.4, 40.0, 2, "54% C 2s"], [28.0, 52.2, 2, "43% N 2s, 21% N 2p"], [32.1, 57.2, 2, "69% N 2s"], [279.6, 435.5, 12, "99% C 1s", "DFT's"], [393.1, 601.4, 6, "100% N 1s", "DFT's"]], "BEB_cross_section_Å²": {"10 eV": 0.277, "12 eV": 0.822, "15 eV": 2.92, "20 eV": 8.12, "30 eV": 15.9, "50 eV": 22.5, "70 eV": 23.9, "100 eV": 23.4, "200 eV": 18.7, "500 eV": 11.0, "1000 eV": 6.65}, "its_peak": {"eV": 76, "Å²": 24.0}, "BEB_rate_coefficient_for_Maxwellian_electrons_m³_per_s": {"kT = 2 eV": 5.5e-16, "kT = 3 eV": 4.4e-15, "kT = 5 eV": 2.9e-14, "kT = 10 eV": 1.6e-13}, "agreement": "Its first level, at 8.83 eV, is 3% above ωB97M-V's vertical ionisation energy. Its peak is 13% above that on Hartree–Fock's levels, and its rate at kT = 3 eV is 32% above theirs."}, "in_ωB97M-V": {"dipole_moment_D": 1.3, "mean_polarisability_Å³": 15.9}, "atoms_in_ωB97X-D3(BJ)_Å": "C 0.000 0.000 0.000; C 0.295 0.459 1.426; C -0.215 1.875 1.690; N 1.752 0.449 1.626; N 2.097 -0.344 2.513; N 3.421 -0.445 2.705; C 4.390 0.515 2.180; C 5.783 -0.086 2.348; C 4.267 1.886 2.851; H 0.496 0.663 -0.727; H -1.084 0.016 -0.198; H 0.367 -1.025 -0.165; H -0.168 -0.242 2.144; H -1.303 1.934 1.527; H 0.277 2.592 1.014; H -0.004 2.181 2.727; H 3.625 -0.891 3.585; H 4.164 0.624 1.109; H 6.547 0.595 1.944; H 5.864 -1.051 1.825; H 6.015 -0.250 3.414; H 3.250 2.286 2.736; H 4.971 2.602 2.396; H 4.500 1.814 3.926", "run_times": ["ωB97X-D3(BJ) relaxations of a neutral species, with its vibrations, and its single points in four functionals and with spin–orbit coupling, and its ions at that structure, its Hartree–Fock orbitals and its dipole in small fields, in PySCF (24 atoms): 1,417 s on 8 vCPUs (AMD EPYC).", "ωB97X-D3(BJ) single points of a neutral and its cation, with the neutral's Hartree–Fock orbitals and G0W0 levels, in PySCF (24 atoms): 186 s on 8 vCPUs (AMD EPYC)."]}